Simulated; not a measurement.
{"series": "on several surfaces: Al(OMe)₃ monomer binds at X–H and loses OMe as MeOH", "what_changes": "the surface", "about": "These values are gathered from the members' own records, and the series may have further members that aren't given here. A pair of members is compared in the methods that have both. The methods disagree on it if two put it in opposite orders, each by more than any stated margin, and it's otherwise too close to tell if one is within that margin. Signs are counted likewise. A percentage is null where the mean size is within the margin. Agreement between methods doesn't show that they're right.", "quantities": [{"quantity": "the barrier from the lowest earlier minimum on the surface to the saddle, in eV", "methods_and_checks": [{"for": ["Si(100)-(2×1), with one H on each dimer atom"], "about": "Plane-wave PAW DFT on slabs in VASP 6.6.1, with no zero-point terms. A learned potential proposed the structures, r²SCAN+rVV10 converged them, and any other method is a single point on those. This sort of step hasn't been checked against measurements. Where 17 of our saddles' energies from the gas were set against experiments, mostly for small molecules on silicon and metals, r²SCAN+rVV10 was off by 0.38 eV on average (70% of their mean size), and too low in 16. On the same structures the error was 0.30 eV (55%) in rev-vdW-DF2, 0.28 eV (51%) in RPBE. These checks, and any counts of repeated searches, are from calculations in our DFT code, another code. On our DFT code's structures for 81 cases, VASP's barriers and energies differed from that code's by a mean 0.016 eV in r²SCAN+rVV10 (1.4% of their mean size), by 0.009 eV or less in HSE06-D3(BJ) and RPBE (under 1%), and by 0.031 eV in rev-vdW-DF2 (3%). In the 38 quickest of 64 cases that were repeated whole, r²SCAN+rVV10's values differed by a median 0.013 eV (1%). But three of those searches ended with another path or site, and had values up to fourfold, or 1.5 eV, apart. RPBE has no dispersion term, so can put a state that dispersion binds, as it does a large adsorbed molecule, far too high. The methods' agreement is therefore also counted without it. A value “on a cluster” is a hybrid's on the slab, corrected to the named method on a cluster that is cut from it, and so isn't independent of that hybrid's."}, {"for": ["hydroxylated α-Al₂O₃(0001), with 15.3 bridging OH per nm²"], "about": "Plane-wave PAW DFT on slabs in VASP 6.6.1, with no zero-point terms. A learned potential proposed the structures, r²SCAN+rVV10 converged them, and any other method is a single point on those. This sort of step missed our check against measurements. Against 4 measured apparent activation energies, of silanes with silica's OH and of water with Al–CH₃, with zero-point terms added, r²SCAN+rVV10 was off by 0.27 eV on average (31% of their mean size), and too low in 2. On the same structures the error was 0.26 eV (30%) in HSE06-D3(BJ), 0.28 eV (33%) in rev-vdW-DF2, 0.48 eV (56%) in RPBE. Of 5 differences over 0.3 eV between those cases, r²SCAN+rVV10 had the right sign in 3, and was off by 0.45 eV (55%) on average. One reference was measured in supercritical CO₂, and one is our slope through two measured rates. No barrier of a metal precursor, or on a nitride, was checked. As a rough test of energies, one molecule's ligand exchanges in r²SCAN+rVV10 released this share of a whole cycle's measured heat, which includes the film's condensation: 72% for Al₂O₃. These checks, and any counts of repeated searches, are from calculations in our DFT code, another code. On our DFT code's structures for 81 cases, VASP's barriers and energies differed from that code's by a mean 0.016 eV in r²SCAN+rVV10 (1.4% of their mean size), by 0.009 eV or less in HSE06-D3(BJ) and RPBE (under 1%), and by 0.031 eV in rev-vdW-DF2 (3%). In the 38 quickest of 64 cases that were repeated whole, r²SCAN+rVV10's values differed by a median 0.013 eV (1%). But three of those searches ended with another path or site, and had values up to fourfold, or 1.5 eV, apart. RPBE has no dispersion term, so can put a state that dispersion binds, as it does a large adsorbed molecule, far too high. The methods' agreement is therefore also counted without it."}, {"for": ["α-cristobalite SiO₂(101) with 4.9 single silanols per nm²", "β-Si₃N₄(0001) with 6.0 NH₂ and 6.0 NH per nm²"], "about": "Plane-wave PAW DFT on slabs in VASP 6.6.1, with no zero-point terms. A learned potential proposed the structures, r²SCAN+rVV10 converged them, and any other method is a single point on those. This sort of step missed our check against measurements. Against 4 measured apparent activation energies, of silanes with silica's OH and of water with Al–CH₃, with zero-point terms added, r²SCAN+rVV10 was off by 0.27 eV on average (31% of their mean size), and too low in 2. On the same structures the error was 0.26 eV (30%) in HSE06-D3(BJ), 0.28 eV (33%) in rev-vdW-DF2, 0.48 eV (56%) in RPBE. Of 5 differences over 0.3 eV between those cases, r²SCAN+rVV10 had the right sign in 3, and was off by 0.45 eV (55%) on average. One reference was measured in supercritical CO₂, and one is our slope through two measured rates. No barrier of a metal precursor, or on a nitride, was checked. As a rough test of energies, one molecule's ligand exchanges in r²SCAN+rVV10 released this share of a whole cycle's measured heat, which includes the film's condensation: 72% for Al₂O₃. These checks, and any counts of repeated searches, are from calculations in our DFT code, another code. On our DFT code's structures for 81 cases, VASP's barriers and energies differed from that code's by a mean 0.016 eV in r²SCAN+rVV10 (1.4% of their mean size), by 0.009 eV or less in HSE06-D3(BJ) and RPBE (under 1%), and by 0.031 eV in rev-vdW-DF2 (3%). In the 38 quickest of 64 cases that were repeated whole, r²SCAN+rVV10's values differed by a median 0.013 eV (1%). But three of those searches ended with another path or site, and had values up to fourfold, or 1.5 eV, apart. RPBE has no dispersion term, so can put a state that dispersion binds, as it does a large adsorbed molecule, far too high. The methods' agreement is therefore also counted without it. A value “on a cluster” is a hybrid's on the slab, corrected to the named method on a cluster that is cut from it, and so isn't independent of that hybrid's."}], "members": [{"member": "Si(100)-(2×1), with one H on each dimer atom", "r²SCAN+rVV10": 0.89, "CCSD(T) on a cluster": 1.13, "HSE06-D3(BJ)": 0.9, "rev-vdW-DF2": 0.84, "RPBE": 0.81, "ωB97M-V on a cluster": 1.13}, {"member": "hydroxylated α-Al₂O₃(0001), with 15.3 bridging OH per nm²", "note": "Its own record lists a doubt. Its largest rise ends at a product far above its lowest.", "r²SCAN+rVV10": 0.34, "HSE06-D3(BJ)": 0.37, "rev-vdW-DF2": 0.25, "RPBE": 0.31}, {"member": "α-cristobalite SiO₂(101) with 4.9 single silanols per nm²", "r²SCAN+rVV10": 0.25, "HSE06-D3(BJ)": 0.29, "rev-vdW-DF2": 0.17, "RPBE": 0.21, "ωB97M-V on a cluster": 0.4}, {"member": "β-Si₃N₄(0001) with 6.0 NH₂ and 6.0 NH per nm²", "note": "Its own record lists a doubt. Its largest rise ends at a product far above its lowest.", "r²SCAN+rVV10": 1.14, "CCSD(T) on a cluster": 1.25, "HSE06-D3(BJ)": 1.15, "rev-vdW-DF2": 1.08, "RPBE": 1.11, "ωB97M-V on a cluster": 1.24}], "agreement": {"margin": 0.03, "all methods but CCSD(T) on a cluster and RPBE and ωB97M-V on a cluster": {"on_each_member's_sign": {"agree": 4, "disagree": 0}, "on_each_pair's_order": {"agree": 6, "disagree": 0}}, "all methods": {"on_each_member's_sign": {"agree": 4, "disagree": 0}, "on_each_pair's_order": {"agree": 6, "disagree": 0}}, "HSE06-D3(BJ) against r²SCAN+rVV10": {"on_each_member's_sign": {"agree": 4, "disagree": 0}, "on_each_pair's_order": {"agree": 6, "disagree": 0}, "mean_difference": 0.0225, "mean_absolute_difference_as_percent_of_the_mean_size": 3.4, "mean_absolute_difference_in_changes_between_members_as_percent_of_their_mean_size": 3.4}, "rev-vdW-DF2 against r²SCAN+rVV10": {"on_each_member's_sign": {"agree": 4, "disagree": 0}, "on_each_pair's_order": {"agree": 6, "disagree": 0}, "mean_difference": -0.07, "mean_absolute_difference_as_percent_of_the_mean_size": 10.7, "mean_absolute_difference_in_changes_between_members_as_percent_of_their_mean_size": 4.3}, "RPBE against r²SCAN+rVV10": {"on_each_member's_sign": {"agree": 4, "disagree": 0}, "on_each_pair's_order": {"agree": 6, "disagree": 0}, "mean_difference": -0.045, "mean_absolute_difference_as_percent_of_the_mean_size": 6.9, "mean_absolute_difference_in_changes_between_members_as_percent_of_their_mean_size": 5.0}, "ωB97M-V on a cluster against r²SCAN+rVV10": {"on_each_member's_sign": {"agree": 3, "disagree": 0}, "on_each_pair's_order": {"agree": 3, "disagree": 0}, "mean_difference": 0.163, "mean_absolute_difference_as_percent_of_the_mean_size": 21.5, "mean_absolute_difference_in_changes_between_members_as_percent_of_their_mean_size": 15.7}, "CCSD(T) on a cluster against r²SCAN+rVV10": {"on_each_member's_sign": {"agree": 2, "disagree": 0}, "on_each_pair's_order": {"agree": 1, "disagree": 0}, "mean_difference": 0.175, "mean_absolute_difference_as_percent_of_the_mean_size": 17.2, "mean_absolute_difference_in_changes_between_members_as_percent_of_their_mean_size": 52.0}}}, {"quantity": "the largest rise on the whole way from the reactants to the products, any desorption included, in eV", "methods_and_checks": [{"for": ["Si(100)-(2×1), with one H on each dimer atom"], "about": "Plane-wave PAW DFT on slabs in VASP 6.6.1, with no zero-point terms. A learned potential proposed the structures, r²SCAN+rVV10 converged them, and any other method is a single point on those. This sort of step hasn't been checked against measurements. Where 17 of our saddles' energies from the gas were set against experiments, mostly for small molecules on silicon and metals, r²SCAN+rVV10 was off by 0.38 eV on average (70% of their mean size), and too low in 16. On the same structures the error was 0.30 eV (55%) in rev-vdW-DF2, 0.28 eV (51%) in RPBE. These checks, and any counts of repeated searches, are from calculations in our DFT code, another code. On our DFT code's structures for 81 cases, VASP's barriers and energies differed from that code's by a mean 0.016 eV in r²SCAN+rVV10 (1.4% of their mean size), by 0.009 eV or less in HSE06-D3(BJ) and RPBE (under 1%), and by 0.031 eV in rev-vdW-DF2 (3%). In the 38 quickest of 64 cases that were repeated whole, r²SCAN+rVV10's values differed by a median 0.013 eV (1%). But three of those searches ended with another path or site, and had values up to fourfold, or 1.5 eV, apart. RPBE has no dispersion term, so can put a state that dispersion binds, as it does a large adsorbed molecule, far too high. The methods' agreement is therefore also counted without it. A value “on a cluster” is a hybrid's on the slab, corrected to the named method on a cluster that is cut from it, and so isn't independent of that hybrid's."}, {"for": ["hydroxylated α-Al₂O₃(0001), with 15.3 bridging OH per nm²"], "about": "Plane-wave PAW DFT on slabs in VASP 6.6.1, with no zero-point terms. A learned potential proposed the structures, r²SCAN+rVV10 converged them, and any other method is a single point on those. This sort of step missed our check against measurements. Against 4 measured apparent activation energies, of silanes with silica's OH and of water with Al–CH₃, with zero-point terms added, r²SCAN+rVV10 was off by 0.27 eV on average (31% of their mean size), and too low in 2. On the same structures the error was 0.26 eV (30%) in HSE06-D3(BJ), 0.28 eV (33%) in rev-vdW-DF2, 0.48 eV (56%) in RPBE. Of 5 differences over 0.3 eV between those cases, r²SCAN+rVV10 had the right sign in 3, and was off by 0.45 eV (55%) on average. One reference was measured in supercritical CO₂, and one is our slope through two measured rates. No barrier of a metal precursor, or on a nitride, was checked. As a rough test of energies, one molecule's ligand exchanges in r²SCAN+rVV10 released this share of a whole cycle's measured heat, which includes the film's condensation: 72% for Al₂O₃. These checks, and any counts of repeated searches, are from calculations in our DFT code, another code. On our DFT code's structures for 81 cases, VASP's barriers and energies differed from that code's by a mean 0.016 eV in r²SCAN+rVV10 (1.4% of their mean size), by 0.009 eV or less in HSE06-D3(BJ) and RPBE (under 1%), and by 0.031 eV in rev-vdW-DF2 (3%). In the 38 quickest of 64 cases that were repeated whole, r²SCAN+rVV10's values differed by a median 0.013 eV (1%). But three of those searches ended with another path or site, and had values up to fourfold, or 1.5 eV, apart. RPBE has no dispersion term, so can put a state that dispersion binds, as it does a large adsorbed molecule, far too high. The methods' agreement is therefore also counted without it."}, {"for": ["α-cristobalite SiO₂(101) with 4.9 single silanols per nm²", "β-Si₃N₄(0001) with 6.0 NH₂ and 6.0 NH per nm²"], "about": "Plane-wave PAW DFT on slabs in VASP 6.6.1, with no zero-point terms. A learned potential proposed the structures, r²SCAN+rVV10 converged them, and any other method is a single point on those. This sort of step missed our check against measurements. Against 4 measured apparent activation energies, of silanes with silica's OH and of water with Al–CH₃, with zero-point terms added, r²SCAN+rVV10 was off by 0.27 eV on average (31% of their mean size), and too low in 2. On the same structures the error was 0.26 eV (30%) in HSE06-D3(BJ), 0.28 eV (33%) in rev-vdW-DF2, 0.48 eV (56%) in RPBE. Of 5 differences over 0.3 eV between those cases, r²SCAN+rVV10 had the right sign in 3, and was off by 0.45 eV (55%) on average. One reference was measured in supercritical CO₂, and one is our slope through two measured rates. No barrier of a metal precursor, or on a nitride, was checked. As a rough test of energies, one molecule's ligand exchanges in r²SCAN+rVV10 released this share of a whole cycle's measured heat, which includes the film's condensation: 72% for Al₂O₃. These checks, and any counts of repeated searches, are from calculations in our DFT code, another code. On our DFT code's structures for 81 cases, VASP's barriers and energies differed from that code's by a mean 0.016 eV in r²SCAN+rVV10 (1.4% of their mean size), by 0.009 eV or less in HSE06-D3(BJ) and RPBE (under 1%), and by 0.031 eV in rev-vdW-DF2 (3%). In the 38 quickest of 64 cases that were repeated whole, r²SCAN+rVV10's values differed by a median 0.013 eV (1%). But three of those searches ended with another path or site, and had values up to fourfold, or 1.5 eV, apart. RPBE has no dispersion term, so can put a state that dispersion binds, as it does a large adsorbed molecule, far too high. The methods' agreement is therefore also counted without it. A value “on a cluster” is a hybrid's on the slab, corrected to the named method on a cluster that is cut from it, and so isn't independent of that hybrid's."}], "members": [{"member": "Si(100)-(2×1), with one H on each dimer atom", "r²SCAN+rVV10": 1.27, "CCSD(T) on a cluster": 1.21, "HSE06-D3(BJ)": 1.17, "rev-vdW-DF2": 1.13, "RPBE": 1.14, "ωB97M-V on a cluster": 1.25}, {"member": "hydroxylated α-Al₂O₃(0001), with 15.3 bridging OH per nm²", "note": "Its own record lists a doubt. Its largest rise ends at a product far above its lowest.", "r²SCAN+rVV10": 1.24, "HSE06-D3(BJ)": 1.17, "rev-vdW-DF2": 1.12, "RPBE": 0.63}, {"member": "α-cristobalite SiO₂(101) with 4.9 single silanols per nm²", "r²SCAN+rVV10": 1.17, "HSE06-D3(BJ)": 1.07, "rev-vdW-DF2": 1.08, "RPBE": 0.61, "ωB97M-V on a cluster": 1.07}, {"member": "β-Si₃N₄(0001) with 6.0 NH₂ and 6.0 NH per nm²", "note": "Its own record lists a doubt. Its largest rise ends at a product far above its lowest.", "r²SCAN+rVV10": 2.1, "CCSD(T) on a cluster": 1.99, "HSE06-D3(BJ)": 1.98, "rev-vdW-DF2": 1.9, "RPBE": 1.26, "ωB97M-V on a cluster": 1.99}], "agreement": {"margin": 0.03, "all methods but CCSD(T) on a cluster and RPBE and ωB97M-V on a cluster": {"on_each_member's_sign": {"agree": 4, "disagree": 0}, "on_each_pair's_order": {"agree": 5, "disagree": 0, "too_close_to_tell": 1}}, "all methods": {"on_each_member's_sign": {"agree": 4, "disagree": 0}, "on_each_pair's_order": {"agree": 4, "disagree": 0, "too_close_to_tell": 2}}, "HSE06-D3(BJ) against r²SCAN+rVV10": {"on_each_member's_sign": {"agree": 4, "disagree": 0}, "on_each_pair's_order": {"agree": 5, "disagree": 0, "too_close_to_tell": 1}, "mean_difference": -0.0975, "mean_absolute_difference_as_percent_of_the_mean_size": 6.7, "mean_absolute_difference_in_changes_between_members_as_percent_of_their_mean_size": 5.3}, "rev-vdW-DF2 against r²SCAN+rVV10": {"on_each_member's_sign": {"agree": 4, "disagree": 0}, "on_each_pair's_order": {"agree": 5, "disagree": 0, "too_close_to_tell": 1}, "mean_difference": -0.138, "mean_absolute_difference_as_percent_of_the_mean_size": 9.5, "mean_absolute_difference_in_changes_between_members_as_percent_of_their_mean_size": 12.4}, "RPBE against r²SCAN+rVV10": {"on_each_member's_sign": {"agree": 4, "disagree": 0}, "on_each_pair's_order": {"agree": 4, "disagree": 0, "too_close_to_tell": 2}, "mean_difference": -0.535, "mean_absolute_difference_as_percent_of_the_mean_size": 37.0, "mean_absolute_difference_in_changes_between_members_as_percent_of_their_mean_size": 77.3}, "ωB97M-V on a cluster against r²SCAN+rVV10": {"on_each_member's_sign": {"agree": 3, "disagree": 0}, "on_each_pair's_order": {"agree": 3, "disagree": 0}, "mean_difference": -0.0767, "mean_absolute_difference_as_percent_of_the_mean_size": 5.1, "mean_absolute_difference_in_changes_between_members_as_percent_of_their_mean_size": 9.7}, "CCSD(T) on a cluster against r²SCAN+rVV10": {"on_each_member's_sign": {"agree": 2, "disagree": 0}, "on_each_pair's_order": {"agree": 1, "disagree": 0}, "mean_difference": -0.085, "mean_absolute_difference_as_percent_of_the_mean_size": 5.0, "mean_absolute_difference_in_changes_between_members_as_percent_of_their_mean_size": 6.0}}}, {"quantity": "the saddle's energy from the gas, in eV", "methods_and_checks": [{"for": ["Si(100)-(2×1), with one H on each dimer atom"], "about": "Plane-wave PAW DFT on slabs in VASP 6.6.1, with no zero-point terms. A learned potential proposed the structures, r²SCAN+rVV10 converged them, and any other method is a single point on those. This sort of step hasn't been checked against measurements. Where 17 of our saddles' energies from the gas were set against experiments, mostly for small molecules on silicon and metals, r²SCAN+rVV10 was off by 0.38 eV on average (70% of their mean size), and too low in 16. On the same structures the error was 0.30 eV (55%) in rev-vdW-DF2, 0.28 eV (51%) in RPBE. These checks, and any counts of repeated searches, are from calculations in our DFT code, another code. On our DFT code's structures for 81 cases, VASP's barriers and energies differed from that code's by a mean 0.016 eV in r²SCAN+rVV10 (1.4% of their mean size), by 0.009 eV or less in HSE06-D3(BJ) and RPBE (under 1%), and by 0.031 eV in rev-vdW-DF2 (3%). In the 38 quickest of 64 cases that were repeated whole, r²SCAN+rVV10's values differed by a median 0.013 eV (1%). But three of those searches ended with another path or site, and had values up to fourfold, or 1.5 eV, apart. RPBE has no dispersion term, so can put a state that dispersion binds, as it does a large adsorbed molecule, far too high. The methods' agreement is therefore also counted without it. A value “on a cluster” is a hybrid's on the slab, corrected to the named method on a cluster that is cut from it, and so isn't independent of that hybrid's."}, {"for": ["hydroxylated α-Al₂O₃(0001), with 15.3 bridging OH per nm²"], "about": "Plane-wave PAW DFT on slabs in VASP 6.6.1, with no zero-point terms. A learned potential proposed the structures, r²SCAN+rVV10 converged them, and any other method is a single point on those. This sort of step missed our check against measurements. Against 4 measured apparent activation energies, of silanes with silica's OH and of water with Al–CH₃, with zero-point terms added, r²SCAN+rVV10 was off by 0.27 eV on average (31% of their mean size), and too low in 2. On the same structures the error was 0.26 eV (30%) in HSE06-D3(BJ), 0.28 eV (33%) in rev-vdW-DF2, 0.48 eV (56%) in RPBE. Of 5 differences over 0.3 eV between those cases, r²SCAN+rVV10 had the right sign in 3, and was off by 0.45 eV (55%) on average. One reference was measured in supercritical CO₂, and one is our slope through two measured rates. No barrier of a metal precursor, or on a nitride, was checked. As a rough test of energies, one molecule's ligand exchanges in r²SCAN+rVV10 released this share of a whole cycle's measured heat, which includes the film's condensation: 72% for Al₂O₃. These checks, and any counts of repeated searches, are from calculations in our DFT code, another code. On our DFT code's structures for 81 cases, VASP's barriers and energies differed from that code's by a mean 0.016 eV in r²SCAN+rVV10 (1.4% of their mean size), by 0.009 eV or less in HSE06-D3(BJ) and RPBE (under 1%), and by 0.031 eV in rev-vdW-DF2 (3%). In the 38 quickest of 64 cases that were repeated whole, r²SCAN+rVV10's values differed by a median 0.013 eV (1%). But three of those searches ended with another path or site, and had values up to fourfold, or 1.5 eV, apart. RPBE has no dispersion term, so can put a state that dispersion binds, as it does a large adsorbed molecule, far too high. The methods' agreement is therefore also counted without it."}, {"for": ["α-cristobalite SiO₂(101) with 4.9 single silanols per nm²", "β-Si₃N₄(0001) with 6.0 NH₂ and 6.0 NH per nm²"], "about": "Plane-wave PAW DFT on slabs in VASP 6.6.1, with no zero-point terms. A learned potential proposed the structures, r²SCAN+rVV10 converged them, and any other method is a single point on those. This sort of step missed our check against measurements. Against 4 measured apparent activation energies, of silanes with silica's OH and of water with Al–CH₃, with zero-point terms added, r²SCAN+rVV10 was off by 0.27 eV on average (31% of their mean size), and too low in 2. On the same structures the error was 0.26 eV (30%) in HSE06-D3(BJ), 0.28 eV (33%) in rev-vdW-DF2, 0.48 eV (56%) in RPBE. Of 5 differences over 0.3 eV between those cases, r²SCAN+rVV10 had the right sign in 3, and was off by 0.45 eV (55%) on average. One reference was measured in supercritical CO₂, and one is our slope through two measured rates. No barrier of a metal precursor, or on a nitride, was checked. As a rough test of energies, one molecule's ligand exchanges in r²SCAN+rVV10 released this share of a whole cycle's measured heat, which includes the film's condensation: 72% for Al₂O₃. These checks, and any counts of repeated searches, are from calculations in our DFT code, another code. On our DFT code's structures for 81 cases, VASP's barriers and energies differed from that code's by a mean 0.016 eV in r²SCAN+rVV10 (1.4% of their mean size), by 0.009 eV or less in HSE06-D3(BJ) and RPBE (under 1%), and by 0.031 eV in rev-vdW-DF2 (3%). In the 38 quickest of 64 cases that were repeated whole, r²SCAN+rVV10's values differed by a median 0.013 eV (1%). But three of those searches ended with another path or site, and had values up to fourfold, or 1.5 eV, apart. RPBE has no dispersion term, so can put a state that dispersion binds, as it does a large adsorbed molecule, far too high. The methods' agreement is therefore also counted without it. A value “on a cluster” is a hybrid's on the slab, corrected to the named method on a cluster that is cut from it, and so isn't independent of that hybrid's."}], "members": [{"member": "Si(100)-(2×1), with one H on each dimer atom", "r²SCAN+rVV10": 0.27, "CCSD(T) on a cluster": 0.51, "HSE06-D3(BJ)": 0.21, "rev-vdW-DF2": 0.25, "RPBE": 1.14, "ωB97M-V on a cluster": 0.5}, {"member": "hydroxylated α-Al₂O₃(0001), with 15.3 bridging OH per nm²", "note": "Its own record lists a doubt. Its largest rise ends at a product far above its lowest.", "r²SCAN+rVV10": -2.39, "HSE06-D3(BJ)": -2.38, "rev-vdW-DF2": -2.24, "RPBE": -0.77}, {"member": "α-cristobalite SiO₂(101) with 4.9 single silanols per nm²", "r²SCAN+rVV10": -1.72, "HSE06-D3(BJ)": -1.64, "rev-vdW-DF2": -1.6, "RPBE": -0.59, "ωB97M-V on a cluster": -1.5}, {"member": "β-Si₃N₄(0001) with 6.0 NH₂ and 6.0 NH per nm²", "note": "Its own record lists a doubt. Its largest rise ends at a product far above its lowest.", "r²SCAN+rVV10": -1.0, "CCSD(T) on a cluster": -0.88, "HSE06-D3(BJ)": -1.0, "rev-vdW-DF2": -0.85, "RPBE": 0.23, "ωB97M-V on a cluster": -0.88}], "agreement": {"margin": 0.03, "all methods but CCSD(T) on a cluster and RPBE and ωB97M-V on a cluster": {"on_each_member's_sign": {"agree": 4, "disagree": 0}, "on_each_pair's_order": {"agree": 6, "disagree": 0}}, "all methods": {"on_each_member's_sign": {"agree": 3, "disagree": 1}, "on_each_pair's_order": {"agree": 6, "disagree": 0}}, "HSE06-D3(BJ) against r²SCAN+rVV10": {"on_each_member's_sign": {"agree": 4, "disagree": 0}, "on_each_pair's_order": {"agree": 6, "disagree": 0}, "mean_difference": 0.0075, "mean_absolute_difference_as_percent_of_the_mean_size": 2.8, "mean_absolute_difference_in_changes_between_members_as_percent_of_their_mean_size": 4.9}, "rev-vdW-DF2 against r²SCAN+rVV10": {"on_each_member's_sign": {"agree": 4, "disagree": 0}, "on_each_pair's_order": {"agree": 6, "disagree": 0}, "mean_difference": 0.1, "mean_absolute_difference_as_percent_of_the_mean_size": 8.2, "mean_absolute_difference_in_changes_between_members_as_percent_of_their_mean_size": 6.2}, "RPBE against r²SCAN+rVV10": {"on_each_member's_sign": {"agree": 3, "disagree": 1}, "on_each_pair's_order": {"agree": 6, "disagree": 0}, "mean_difference": 1.21, "mean_absolute_difference_as_percent_of_the_mean_size": 90.1, "mean_absolute_difference_in_changes_between_members_as_percent_of_their_mean_size": 27.0}, "ωB97M-V on a cluster against r²SCAN+rVV10": {"on_each_member's_sign": {"agree": 3, "disagree": 0}, "on_each_pair's_order": {"agree": 3, "disagree": 0}, "mean_difference": 0.19, "mean_absolute_difference_as_percent_of_the_mean_size": 19.1, "mean_absolute_difference_in_changes_between_members_as_percent_of_their_mean_size": 5.5}, "CCSD(T) on a cluster against r²SCAN+rVV10": {"on_each_member's_sign": {"agree": 2, "disagree": 0}, "on_each_pair's_order": {"agree": 1, "disagree": 0}, "mean_difference": 0.18, "mean_absolute_difference_as_percent_of_the_mean_size": 28.3, "mean_absolute_difference_in_changes_between_members_as_percent_of_their_mean_size": 9.4}}}, {"quantity": "the adsorption energy, in eV", "methods_and_checks": [{"for": ["Si(100)-(2×1), with one H on each dimer atom"], "about": "Plane-wave PAW DFT on slabs in VASP 6.6.1, with no zero-point terms. A learned potential proposed the structures, r²SCAN+rVV10 converged them, and any other method is a single point on those. This sort of step hasn't been checked against measurements. Where 17 of our saddles' energies from the gas were set against experiments, mostly for small molecules on silicon and metals, r²SCAN+rVV10 was off by 0.38 eV on average (70% of their mean size), and too low in 16. On the same structures the error was 0.30 eV (55%) in rev-vdW-DF2, 0.28 eV (51%) in RPBE. These checks, and any counts of repeated searches, are from calculations in our DFT code, another code. On our DFT code's structures for 81 cases, VASP's barriers and energies differed from that code's by a mean 0.016 eV in r²SCAN+rVV10 (1.4% of their mean size), by 0.009 eV or less in HSE06-D3(BJ) and RPBE (under 1%), and by 0.031 eV in rev-vdW-DF2 (3%). In the 38 quickest of 64 cases that were repeated whole, r²SCAN+rVV10's values differed by a median 0.013 eV (1%). But three of those searches ended with another path or site, and had values up to fourfold, or 1.5 eV, apart. RPBE has no dispersion term, so can put a state that dispersion binds, as it does a large adsorbed molecule, far too high. The methods' agreement is therefore also counted without it. A value “on a cluster” is a hybrid's on the slab, corrected to the named method on a cluster that is cut from it, and so isn't independent of that hybrid's."}, {"for": ["hydroxylated α-Al₂O₃(0001), with 15.3 bridging OH per nm²"], "about": "Plane-wave PAW DFT on slabs in VASP 6.6.1, with no zero-point terms. A learned potential proposed the structures, r²SCAN+rVV10 converged them, and any other method is a single point on those. This sort of step missed our check against measurements. Against 4 measured apparent activation energies, of silanes with silica's OH and of water with Al–CH₃, with zero-point terms added, r²SCAN+rVV10 was off by 0.27 eV on average (31% of their mean size), and too low in 2. On the same structures the error was 0.26 eV (30%) in HSE06-D3(BJ), 0.28 eV (33%) in rev-vdW-DF2, 0.48 eV (56%) in RPBE. Of 5 differences over 0.3 eV between those cases, r²SCAN+rVV10 had the right sign in 3, and was off by 0.45 eV (55%) on average. One reference was measured in supercritical CO₂, and one is our slope through two measured rates. No barrier of a metal precursor, or on a nitride, was checked. As a rough test of energies, one molecule's ligand exchanges in r²SCAN+rVV10 released this share of a whole cycle's measured heat, which includes the film's condensation: 72% for Al₂O₃. These checks, and any counts of repeated searches, are from calculations in our DFT code, another code. On our DFT code's structures for 81 cases, VASP's barriers and energies differed from that code's by a mean 0.016 eV in r²SCAN+rVV10 (1.4% of their mean size), by 0.009 eV or less in HSE06-D3(BJ) and RPBE (under 1%), and by 0.031 eV in rev-vdW-DF2 (3%). In the 38 quickest of 64 cases that were repeated whole, r²SCAN+rVV10's values differed by a median 0.013 eV (1%). But three of those searches ended with another path or site, and had values up to fourfold, or 1.5 eV, apart. RPBE has no dispersion term, so can put a state that dispersion binds, as it does a large adsorbed molecule, far too high. The methods' agreement is therefore also counted without it."}, {"for": ["α-cristobalite SiO₂(101) with 4.9 single silanols per nm²", "β-Si₃N₄(0001) with 6.0 NH₂ and 6.0 NH per nm²"], "about": "Plane-wave PAW DFT on slabs in VASP 6.6.1, with no zero-point terms. A learned potential proposed the structures, r²SCAN+rVV10 converged them, and any other method is a single point on those. This sort of step missed our check against measurements. Against 4 measured apparent activation energies, of silanes with silica's OH and of water with Al–CH₃, with zero-point terms added, r²SCAN+rVV10 was off by 0.27 eV on average (31% of their mean size), and too low in 2. On the same structures the error was 0.26 eV (30%) in HSE06-D3(BJ), 0.28 eV (33%) in rev-vdW-DF2, 0.48 eV (56%) in RPBE. Of 5 differences over 0.3 eV between those cases, r²SCAN+rVV10 had the right sign in 3, and was off by 0.45 eV (55%) on average. One reference was measured in supercritical CO₂, and one is our slope through two measured rates. No barrier of a metal precursor, or on a nitride, was checked. As a rough test of energies, one molecule's ligand exchanges in r²SCAN+rVV10 released this share of a whole cycle's measured heat, which includes the film's condensation: 72% for Al₂O₃. These checks, and any counts of repeated searches, are from calculations in our DFT code, another code. On our DFT code's structures for 81 cases, VASP's barriers and energies differed from that code's by a mean 0.016 eV in r²SCAN+rVV10 (1.4% of their mean size), by 0.009 eV or less in HSE06-D3(BJ) and RPBE (under 1%), and by 0.031 eV in rev-vdW-DF2 (3%). In the 38 quickest of 64 cases that were repeated whole, r²SCAN+rVV10's values differed by a median 0.013 eV (1%). But three of those searches ended with another path or site, and had values up to fourfold, or 1.5 eV, apart. RPBE has no dispersion term, so can put a state that dispersion binds, as it does a large adsorbed molecule, far too high. The methods' agreement is therefore also counted without it. A value “on a cluster” is a hybrid's on the slab, corrected to the named method on a cluster that is cut from it, and so isn't independent of that hybrid's."}], "members": [{"member": "Si(100)-(2×1), with one H on each dimer atom", "r²SCAN+rVV10": -0.62, "CCSD(T) on a cluster": -0.62, "HSE06-D3(BJ)": -0.69, "rev-vdW-DF2": -0.59, "RPBE": 0.34, "ωB97M-V on a cluster": -0.63}, {"member": "hydroxylated α-Al₂O₃(0001), with 15.3 bridging OH per nm²", "note": "Its own record lists a doubt. Its largest rise ends at a product far above its lowest.", "r²SCAN+rVV10": -2.72, "HSE06-D3(BJ)": -2.75, "rev-vdW-DF2": -2.49, "RPBE": -1.08}, {"member": "α-cristobalite SiO₂(101) with 4.9 single silanols per nm²", "r²SCAN+rVV10": -1.97, "HSE06-D3(BJ)": -1.93, "rev-vdW-DF2": -1.77, "RPBE": -0.8, "ωB97M-V on a cluster": -1.9}, {"member": "β-Si₃N₄(0001) with 6.0 NH₂ and 6.0 NH per nm²", "note": "Its own record lists a doubt. Its largest rise ends at a product far above its lowest.", "r²SCAN+rVV10": -2.14, "CCSD(T) on a cluster": -2.12, "HSE06-D3(BJ)": -2.15, "rev-vdW-DF2": -1.92, "RPBE": -0.88, "ωB97M-V on a cluster": -2.12}], "agreement": {"margin": 0.03, "all methods but CCSD(T) on a cluster and RPBE and ωB97M-V on a cluster": {"on_each_member's_sign": {"agree": 4, "disagree": 0}, "on_each_pair's_order": {"agree": 6, "disagree": 0}}, "all methods": {"on_each_member's_sign": {"agree": 3, "disagree": 1}, "on_each_pair's_order": {"agree": 6, "disagree": 0}}, "HSE06-D3(BJ) against r²SCAN+rVV10": {"on_each_member's_sign": {"agree": 4, "disagree": 0}, "on_each_pair's_order": {"agree": 6, "disagree": 0}, "mean_difference": -0.0175, "mean_absolute_difference_as_percent_of_the_mean_size": 2.0, "mean_absolute_difference_in_changes_between_members_as_percent_of_their_mean_size": 5.4}, "rev-vdW-DF2 against r²SCAN+rVV10": {"on_each_member's_sign": {"agree": 4, "disagree": 0}, "on_each_pair's_order": {"agree": 6, "disagree": 0}, "mean_difference": 0.17, "mean_absolute_difference_as_percent_of_the_mean_size": 9.1, "mean_absolute_difference_in_changes_between_members_as_percent_of_their_mean_size": 9.6}, "RPBE against r²SCAN+rVV10": {"on_each_member's_sign": {"agree": 3, "disagree": 1}, "on_each_pair's_order": {"agree": 6, "disagree": 0}, "mean_difference": 1.26, "mean_absolute_difference_as_percent_of_the_mean_size": 67.5, "mean_absolute_difference_in_changes_between_members_as_percent_of_their_mean_size": 32.9}, "ωB97M-V on a cluster against r²SCAN+rVV10": {"on_each_member's_sign": {"agree": 3, "disagree": 0}, "on_each_pair's_order": {"agree": 3, "disagree": 0}, "mean_difference": 0.0267, "mean_absolute_difference_as_percent_of_the_mean_size": 2.1, "mean_absolute_difference_in_changes_between_members_as_percent_of_their_mean_size": 5.3}, "CCSD(T) on a cluster against r²SCAN+rVV10": {"on_each_member's_sign": {"agree": 2, "disagree": 0}, "on_each_pair's_order": {"agree": 1, "disagree": 0}, "mean_difference": 0.01, "mean_absolute_difference_as_percent_of_the_mean_size": 0.7, "mean_absolute_difference_in_changes_between_members_as_percent_of_their_mean_size": 1.3}}}, {"quantity": "the reaction energy, in eV", "methods_and_checks": [{"for": ["Si(100)-(2×1), with one H on each dimer atom"], "about": "Plane-wave PAW DFT on slabs in VASP 6.6.1, with no zero-point terms. A learned potential proposed the structures, r²SCAN+rVV10 converged them, and any other method is a single point on those. This sort of step hasn't been checked against measurements. Where 17 of our saddles' energies from the gas were set against experiments, mostly for small molecules on silicon and metals, r²SCAN+rVV10 was off by 0.38 eV on average (70% of their mean size), and too low in 16. On the same structures the error was 0.30 eV (55%) in rev-vdW-DF2, 0.28 eV (51%) in RPBE. These checks, and any counts of repeated searches, are from calculations in our DFT code, another code. On our DFT code's structures for 81 cases, VASP's barriers and energies differed from that code's by a mean 0.016 eV in r²SCAN+rVV10 (1.4% of their mean size), by 0.009 eV or less in HSE06-D3(BJ) and RPBE (under 1%), and by 0.031 eV in rev-vdW-DF2 (3%). In the 38 quickest of 64 cases that were repeated whole, r²SCAN+rVV10's values differed by a median 0.013 eV (1%). But three of those searches ended with another path or site, and had values up to fourfold, or 1.5 eV, apart. RPBE has no dispersion term, so can put a state that dispersion binds, as it does a large adsorbed molecule, far too high. The methods' agreement is therefore also counted without it. A value “on a cluster” is a hybrid's on the slab, corrected to the named method on a cluster that is cut from it, and so isn't independent of that hybrid's."}, {"for": ["hydroxylated α-Al₂O₃(0001), with 15.3 bridging OH per nm²"], "about": "Plane-wave PAW DFT on slabs in VASP 6.6.1, with no zero-point terms. A learned potential proposed the structures, r²SCAN+rVV10 converged them, and any other method is a single point on those. This sort of step missed our check against measurements. Against 4 measured apparent activation energies, of silanes with silica's OH and of water with Al–CH₃, with zero-point terms added, r²SCAN+rVV10 was off by 0.27 eV on average (31% of their mean size), and too low in 2. On the same structures the error was 0.26 eV (30%) in HSE06-D3(BJ), 0.28 eV (33%) in rev-vdW-DF2, 0.48 eV (56%) in RPBE. Of 5 differences over 0.3 eV between those cases, r²SCAN+rVV10 had the right sign in 3, and was off by 0.45 eV (55%) on average. One reference was measured in supercritical CO₂, and one is our slope through two measured rates. No barrier of a metal precursor, or on a nitride, was checked. As a rough test of energies, one molecule's ligand exchanges in r²SCAN+rVV10 released this share of a whole cycle's measured heat, which includes the film's condensation: 72% for Al₂O₃. These checks, and any counts of repeated searches, are from calculations in our DFT code, another code. On our DFT code's structures for 81 cases, VASP's barriers and energies differed from that code's by a mean 0.016 eV in r²SCAN+rVV10 (1.4% of their mean size), by 0.009 eV or less in HSE06-D3(BJ) and RPBE (under 1%), and by 0.031 eV in rev-vdW-DF2 (3%). In the 38 quickest of 64 cases that were repeated whole, r²SCAN+rVV10's values differed by a median 0.013 eV (1%). But three of those searches ended with another path or site, and had values up to fourfold, or 1.5 eV, apart. RPBE has no dispersion term, so can put a state that dispersion binds, as it does a large adsorbed molecule, far too high. The methods' agreement is therefore also counted without it."}, {"for": ["α-cristobalite SiO₂(101) with 4.9 single silanols per nm²", "β-Si₃N₄(0001) with 6.0 NH₂ and 6.0 NH per nm²"], "about": "Plane-wave PAW DFT on slabs in VASP 6.6.1, with no zero-point terms. A learned potential proposed the structures, r²SCAN+rVV10 converged them, and any other method is a single point on those. This sort of step missed our check against measurements. Against 4 measured apparent activation energies, of silanes with silica's OH and of water with Al–CH₃, with zero-point terms added, r²SCAN+rVV10 was off by 0.27 eV on average (31% of their mean size), and too low in 2. On the same structures the error was 0.26 eV (30%) in HSE06-D3(BJ), 0.28 eV (33%) in rev-vdW-DF2, 0.48 eV (56%) in RPBE. Of 5 differences over 0.3 eV between those cases, r²SCAN+rVV10 had the right sign in 3, and was off by 0.45 eV (55%) on average. One reference was measured in supercritical CO₂, and one is our slope through two measured rates. No barrier of a metal precursor, or on a nitride, was checked. As a rough test of energies, one molecule's ligand exchanges in r²SCAN+rVV10 released this share of a whole cycle's measured heat, which includes the film's condensation: 72% for Al₂O₃. These checks, and any counts of repeated searches, are from calculations in our DFT code, another code. On our DFT code's structures for 81 cases, VASP's barriers and energies differed from that code's by a mean 0.016 eV in r²SCAN+rVV10 (1.4% of their mean size), by 0.009 eV or less in HSE06-D3(BJ) and RPBE (under 1%), and by 0.031 eV in rev-vdW-DF2 (3%). In the 38 quickest of 64 cases that were repeated whole, r²SCAN+rVV10's values differed by a median 0.013 eV (1%). But three of those searches ended with another path or site, and had values up to fourfold, or 1.5 eV, apart. RPBE has no dispersion term, so can put a state that dispersion binds, as it does a large adsorbed molecule, far too high. The methods' agreement is therefore also counted without it. A value “on a cluster” is a hybrid's on the slab, corrected to the named method on a cluster that is cut from it, and so isn't independent of that hybrid's."}], "members": [{"member": "Si(100)-(2×1), with one H on each dimer atom", "r²SCAN+rVV10": 0.65, "CCSD(T) on a cluster": 0.59, "HSE06-D3(BJ)": 0.38, "rev-vdW-DF2": 0.53, "RPBE": 0.86, "ωB97M-V on a cluster": 0.62}, {"member": "hydroxylated α-Al₂O₃(0001), with 15.3 bridging OH per nm²", "note": "Its own record lists a doubt. Its largest rise ends at a product far above its lowest.", "r²SCAN+rVV10": -2.02, "HSE06-D3(BJ)": -2.09, "rev-vdW-DF2": -1.85, "RPBE": -0.9}, {"member": "α-cristobalite SiO₂(101) with 4.9 single silanols per nm²", "r²SCAN+rVV10": -1.75, "HSE06-D3(BJ)": -1.75, "rev-vdW-DF2": -1.6, "RPBE": -1.01}, {"member": "β-Si₃N₄(0001) with 6.0 NH₂ and 6.0 NH per nm²", "note": "Its own record lists a doubt. Its largest rise ends at a product far above its lowest.", "r²SCAN+rVV10": -1.32, "HSE06-D3(BJ)": -1.39, "rev-vdW-DF2": -1.14, "RPBE": -0.05}], "agreement": {"margin": 0.03, "all methods but CCSD(T) on a cluster and RPBE and ωB97M-V on a cluster": {"on_each_member's_sign": {"agree": 4, "disagree": 0}, "on_each_pair's_order": {"agree": 6, "disagree": 0}}, "all methods": {"on_each_member's_sign": {"agree": 4, "disagree": 0}, "on_each_pair's_order": {"agree": 5, "disagree": 1}}, "HSE06-D3(BJ) against r²SCAN+rVV10": {"on_each_member's_sign": {"agree": 4, "disagree": 0}, "on_each_pair's_order": {"agree": 6, "disagree": 0}, "mean_difference": -0.102, "mean_absolute_difference_as_percent_of_the_mean_size": 7.1, "mean_absolute_difference_in_changes_between_members_as_percent_of_their_mean_size": 9.6}, "rev-vdW-DF2 against r²SCAN+rVV10": {"on_each_member's_sign": {"agree": 4, "disagree": 0}, "on_each_pair's_order": {"agree": 6, "disagree": 0}, "mean_difference": 0.095, "mean_absolute_difference_as_percent_of_the_mean_size": 10.8, "mean_absolute_difference_in_changes_between_members_as_percent_of_their_mean_size": 10.9}, "RPBE against r²SCAN+rVV10": {"on_each_member's_sign": {"agree": 4, "disagree": 0}, "on_each_pair's_order": {"agree": 5, "disagree": 1}, "mean_difference": 0.835, "mean_absolute_difference_as_percent_of_the_mean_size": 58.2, "mean_absolute_difference_in_changes_between_members_as_percent_of_their_mean_size": 42.2}}}]}